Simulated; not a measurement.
{"formula": "Cu(O2)F", "space_group": "C222_1", "property": "plasma frequency and Fermi velocity", "method": {"name": "r²SCAN+rVV10", "program": "The DFT code and BoltzTraP2 26.3.1", "known_error": "In our tests on 28 metals, its plasma frequencies missed the measured ones by 13% in the median and were mostly too high, most of all in the magnets Fe and FeSn, at 1.7 and 2.6 times the measured."}, "notes": ["BoltzTraP2 interpolated the bands from 1015 irreducible k-points. The sums over the Fermi surface are at 300 K, without spin–orbit coupling. The plasma frequency is Drude's, unscreened. All electrons are taken to have one mean free path λ, which isn't calculated. Correlations that make electrons heavier are left out.", "The remaining notes are on the crystal's structure and ground state.", "r²SCAN+rVV10 puts Cu's and Ag's filled d levels too high, so such a compound's gap is typically 0.8 to 1.5 eV too narrow, and can close."], "caution": "Some of these results are doubtful; see the notes after them.", "values": {"plasma_frequency_eV": 1.12, "rms_fermi_velocity_1e5_m_per_s": 2.03, "resistivity_times_mean_free_path_1e-16_ohm_m2": 83.2, "lowest_plasma_frequency_eV": 1.01, "highest_plasma_frequency_eV": 1.21, "resistivity_times_mean_free_path_along_best_axis_1e-16_ohm_m2": 64.5, "resistivity_times_mean_free_path_along_worst_axis_1e-16_ohm_m2": 107}, "structure": {"cell": {"a": 6.263, "b": 5.737, "c": 4.546}, "sites": [["Cu", "4a", 0.2145, 0, 0], ["O", "8c", 0.1026, 0.3639, 0.7719], ["F", "4b", 0, 0.1224, 0.25]], "relaxed_in": "r²SCAN+rVV10", "starting_structure": "a calculated one from the Alexandria database"}, "ground_state": {"method": "r²SCAN+rVV10", "program": "dft", "energy_above_hull_meV_per_atom": 129, "magnetic_order": "none"}, "notes_on_the_results": {"notes": ["The plasma frequency is 1.21 eV along b, 1.13 along c and 1.01 along a, with a root mean square of 1.12. On their own k-mesh, these sums have 0.12 states per eV and atom at the Fermi level.", "The resistivity times λ is 64.5 × 10⁻¹⁶ Ω m² along b, 89.6 along c and 107 along a, with a harmonic mean of 83.2.", "In this method it has few carriers, whose number rests on a slight overlap of the bands, so these figures are only rough.", "The remaining notes are on the crystal's structure and ground state.", "The crystal's relaxation moved far from the starting structure.", "The crystal's strongest bonds, judged by their lengths, formed layers before its relaxation, and now form a three-dimensional network.", "Another structure of this formula, one from the Materials Project in space group Pmn2_1, lies 8 meV per atom below the crystal."]}, "run_times": {"this_property": ["r²SCAN+rVV10 single point with band energies, 5 runs (8 atoms, 600 k-points): from 8 s (bands at 406 k-points) to 14 s (bands at 1,015 k-points) on 16 vCPUs (AMD EPYC), summing to 58 s.", "BoltzTraP2, band interpolation and Boltzmann transport, 3 runs (8 atoms, 4 bands): from 3 s (164 irreducible k-points) to 6 s (1,015 irreducible k-points) on 4 vCPUs (Intel Xeon), summing to 12 s.", "Together these used 16 vCPU-minutes."]}}